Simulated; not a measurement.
{"formula": "Cs2AgInCl6", "space_group": "Fm-3m", "property": "relaxed structure and ground state", "method": {"name": "revPBE", "program": "dft", "in_general": "The crystal is relaxed with density functional theory in a plane-wave PAW code, using revPBE, a GGA functional, with spin. DFT starts from a learned potential's guess (PET-MAD or PET-OMat) where that lies near the starting structure, and from the starting structure too where the guess goes far. A few collinear magnetic orders are tried wherever a moment survives, and the relaxation keeps the starting symmetry unless such an order lowers it. All this is at 0 K, for perfectly ordered crystals, without zero-point energy, spin–orbit coupling, a Hubbard U or long-range dispersion forces."}, "structure": {"cell": {"a": 10.908}, "sites": [["Cs", "8c", 0.25, 0.25, 0.25], ["Ag", "4a", 0, 0, 0], ["In", "4b", 0.5, 0.5, 0.5], ["Cl", "24e", 0.2621, 0, 0]], "relaxed_in": "revPBE", "starting_structure": "a measured one from the Crystallography Open Database", "before_relaxation": {"space_group": "Fm-3m", "cell": {"a": 10.469}, "sites": [["Cs", "8c", 0.25, 0.25, 0.25], ["Ag", "4a", 0, 0, 0], ["In", "4b", 0.5, 0.5, 0.5], ["Cl", "24e", 0.2602, 0, 0]]}}, "values": {"volume_Å3_per_atom": 32.45, "density_g_per_cm3": 3.59, "formation_energy_eV_per_atom": -1.346, "band_gap_eV": 1.28, "least_direct_gap_eV": 1.28, "magnetic_order": "none"}, "measured": ["Measured at 213 K: a = 10.469 Å (Tran et al., Materials Horizons, 2017; COD 1546186). The relaxed volume is 13.1% larger. In the measured cell, the relaxed fractional coordinates put every atom within 0.02 Å of its measured place."], "notes_on_the_results": {"notes": ["Relaxed Cs₂AgInCl₆: space group Fm-3m, 10 atoms in the primitive cell, 32.45 Å³ per atom, 3.59 g/cm³", "Neighbours: Cs has 12 Cl at 3.86 Å [CsCl₁₂ cuboctahedron]. Ag has 6 Cl at 2.86 Å [AgCl₆ octahedron]. In has 6 Cl at 2.60 Å [InCl₆ octahedron]. Cl has 1 In at 2.60 Å, 1 Ag at 2.86 Å (In–Cl–Ag 180°) and 4 Cs at 3.86 Å.", "Formation energy: −1.346 eV per atom, from bcc Cs (space group Im-3m), fcc Ag (space group Fm-3m), tetragonal In (space group I4/mmm) and Cl₂ molecules.", "Magnetism: no moments survive from a start with parallel spins.", "Band gap (revPBE): 1.28 eV, direct, at Γ."]}, "run_times": {"this_calculation": ["revPBE single point, 2 runs (10 atoms): 7 s (3×3×3 k-mesh, spin-polarised) and 7 s (5×5×5 k-mesh) on 4 vCPUs (Intel Xeon).", "revPBE relaxation (10 atoms, 3×3×3 k-mesh, 5 steps): 7 s on 4 vCPUs (Intel Xeon).", "revPBE single point with band energies, 2 runs (10 atoms, 3×3×3 k-mesh): 4 s (bands at 2 k-points) and 6 s (bands at 20 k-points) on 4 vCPUs (Intel Xeon).", "Together these used 2.1 vCPU-minutes."]}}